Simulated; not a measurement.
{"formula": "Na2TiSnF8", "space_group": "Cmmm", "property": "Mössbauer parameters", "of": {"nucleus": "119Sn"}, "method": {"name": "r²SCAN", "program": "dft", "known_error": "In our tests its isomer shifts missed 27 measured ones by 0.12 mm/s on average, and its splittings were typically a quarter off, and too large for tin(II)."}, "notes": ["The parameters are for atoms at rest. Velocities are for the γ ray of 23.87 keV. The splitting has the sign of eQVzz, for the excited level's tabulated quadrupole moment Q of −132 mb (Stone, IAEA, INDC(NDS)-0833, 2021).", "The isomer shift is against CaSnO₃ or SnO₂, from the density at the nucleus by a straight line that is fitted to the measured shifts of 27 sites. How well it ranks similar crystals hasn't been tested.", "Spin–orbit coupling is left out, which can move the gradients at and beside Sn. In our tests it moved some heavy elements' by next to nothing, and Bi's in Bi₂Se₃ by over half.", "The remaining notes are on the crystal's structure and ground state.", "The gap of a halide in r²SCAN is typically 25 to 35% too narrow, by our tests."], "structure": {"cell": {"a": 7.06, "b": 7.085, "c": 7.107}, "sites": [["Na", "4k", 0, 0, 0.2465], ["Ti", "2b", 0.5, 0, 0], ["Sn", "2c", 0.5, 0, 0.5], ["F", "4g", 0.2356, 0, 0], ["F", "4h", 0.1904, 0, 0.5], ["F", "8n", 0, 0.3174, 0.1931]], "relaxed_in": "r²SCAN", "starting_structure": "a calculated one from the Alexandria database"}, "values": {"sites": {"Sn": {"isomer_shift_mm_per_s": 4.34, "quadrupole_splitting_mm_per_s": 1.97, "Vzz_1e21_V_per_m2": -23.4, "asymmetry": 0.3, "Vzz_axis": "along a (towards a neighbouring F)"}}}, "ground_state": {"method": "r²SCAN", "program": "dft", "energy_above_hull_meV_per_atom": 91, "magnetic_order": "none"}, "notes_on_the_results": {"notes": ["By Löwdin's projections, Sn's valence shell holds 1.89 s and 0.87 p electrons, of which the p orbital along the axis of Vzz holds 0.35 electrons, and the two across it 0.26 each on average. These counts move charge from anions to cations, so they compare only between sites with like neighbours, and to about 0.03 electron. In our tests an imbalance of under 0.2 electron followed the gradient poorly. In a few test crystals an s electron was worth about +3.6 mm/s of shift, and a p electron −0.4."]}, "run_times": {"this_property": ["r²SCAN single point with electric field gradients (12 atoms, 216 k-points): 8 s on 4 vCPUs (AMD EPYC).", "r²SCAN single point (12 atoms, 216 k-points): 11 s on 4 vCPUs (AMD EPYC).", "Together these used 76 vCPU-seconds."]}}